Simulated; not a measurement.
{"step": "chain-C6* → 2 CCC*", "abbreviations": {"chain-C6": "a chain of bare carbon atoms, C6"}, "face": "Mo(110)", "about": "Part of a survey of atoms and small clusters of C, B, Si and P, some with N or O, which a precursor or co-reactant might leave in the thermal atomic layer deposition of Mo on itself. The slab was cut from the crystal at rev-vdW-DF2's lattice (a = 3.149 Å), and is 6.7 Å thick, with its lowest 50% of atoms held. In rev-vdW-DF2's tests of this slab with Cl, CO and an adatom, a finer k-mesh than the energies' moved an energy of adsorption by up to 0.03 eV (1.5%), a wider cell (where the site was the same) by 0.02 eV (0.8%), and more held layers by 0.02 eV (0.9%), where the percentages are of those energies' mean size. ", "method": "Plane-wave PAW DFT in our DFT code. rev-vdW-DF2 made the structures and vibrations, from starts that learned potentials proposed, and r²SCAN+rVV10, optB88-vdW and RPBE are single points on those structures. optB88-vdW is close kin to rev-vdW-DF2, so their agreement shows little, and RPBE has no dispersion, so it binds large fragments too weakly. A star marks what is adsorbed. Each fragment is alone in its cell on a clean face, where a film that grows is crowded and rough. Energies are electronic, with no zero-point energy unless they say so. The slab is Mo64, with its lowest 32 atoms held, in a cell of 1.12 nm² by 22.5 Å, with a dipole correction. Its k-mesh is 2×2 shifted for structures and 3×3 for energies, which are extrapolated from a Gaussian smearing of 0.2 eV. Each energy had a search for lower electronic states. rev-vdW-DF2's also tested for a magnet, and the other methods have spin only where it found one. Wavenumbers are with the slab held still, so by the reduced mass the stretch of a bond to one of its atoms is too low, by up to about half where that atom is much the lighter. Reactants and products are each at their lowest found, and apart, from runs that aren't among those timed here. Atoms count as bonded within 1.22 times the sum of their covalent radii plus 0.1 Å, and hollows of different stacking aren't told apart.", "search": "The learned potential PET-MAD began 18 scans and 40 guesses with the bonds half made, and refined the lowest, which it also tried at 24 other places. Another learned potential climbed from 32 copies of the lowest tops. DFT tried 1 of the lowest paths, and a lower one may exist. Moves between sites and conformers are taken to be faster than the step. One calculator jumped between all these structures, which is the likely cause of any warning on its trajectory's energy.", "known_errors": ["Against 15 barriers of small molecules on Ru, Rh, Ir and NiAl, derived from measurements (three are those of functionals that match molecular beams, one of them RPBE), the mean absolute error was 0.41 eV (46% of the mean size) in rev-vdW-DF2, 0.50 (55%) in r²SCAN+rVV10, 0.35 (39%) in optB88-vdW and 0.16 (18%) in RPBE. On average rev-vdW-DF2 put the 7 from the gas 0.56 eV (77%) too low, the 5 splittings on the surface 0.29 eV (31%) too low and the 3 recombinations 0.28 eV (22%) too high. In rev-vdW-DF2, 29 differences between them of over 0.2 eV (0.87 on average) were 58% off, and 86% had the right sign. So rev-vdW-DF2 missed our pass mark (0.2 eV and 25%, with differences under 50% off and 85% right in sign). RPBE met it. Trends between faces are barely tested. No measured case had a halogen, a precursor or a large ligand, or was on Mo or a silicide.", "No measured case had B, Si, P, a bare cluster or a C–C scission, and the error in an energy of formation grows with each atom.", "A random 162 steps were searched again on PET-MAD alone, about three times as hard and from another seed. In rev-vdW-DF2 its top was over 0.1 eV lower (about 14% of a typical barrier) in 24, and that much higher in 11. Only 10 of the lower ones were converged saddles that lead to the products, and those were at most 0.5 eV lower.", "As a test of the program alone, VASP made r²SCAN+rVV10 single points on the same structures for 1099 steps of smaller fragments without spin. Its barriers differed from our DFT code's by a mean 0.004 eV (0.6% of their mean size), and by at most 0.03."], "outcome": "The top is a saddle that was converged on DFT's forces, with a negative curvature along its mode. DFT relaxations from its two sides gave the structures before and after it. Those could stop at 0.05 eV/Å, so either may be a shelf and no true minimum.", "top_above_the_reactants_eV": {"rev-vdW-DF2": 1.34, "r²SCAN+rVV10": 1.45, "optB88-vdW": 1.3, "RPBE": 1.31, "range": "0.15 eV, 11% of their mean size (0.15 eV without RPBE)"}, "reaction_energy_eV": {"rev-vdW-DF2": -0.11, "r²SCAN+rVV10": -0.11, "optB88-vdW": -0.18, "RPBE": -0.15, "range": "0.07 eV, 51% of their mean size (0.07 eV without RPBE)", "signs": "agree"}, "rates": {"about": "By transition-state theory, at kT/h over the highest in free energy of the top and the two sides, with no tunnelling, diffusion or count of equivalent paths. Where two fragments meet, a constant is per site, and is to be multiplied by both coverages. The adsorbate's atoms vibrate harmonically on a rigid slab, with imaginary modes and those under 50 cm⁻¹ raised to that, which understates the entropy of what is loosely bound.", "°C": [200, 300, 400], "forward": {"rev-vdW-DF2_zero_point_change_to_the_top_eV": -0.08, "rev-vdW-DF2_prefactor_over_the_top_at_300_°C_per_s": "1.7e+13", "log10_rate_constant_per_s": {"rev-vdW-DF2": [-0.3, 2.1, 3.8], "r²SCAN+rVV10": [-1.4, 1.2, 3.1], "optB88-vdW": [0.2, 2.5, 4.2], "RPBE": [0.0, 2.4, 4.1], "range": [1.6, 1.3, 1.1], "range_without_RPBE": [1.6, 1.3, 1.1]}}, "backward": {"rev-vdW-DF2_zero_point_change_to_the_top_eV": -0.04, "rev-vdW-DF2_prefactor_over_the_top_at_300_°C_per_s": "1.0e+13", "log10_rate_constant_per_s": {"rev-vdW-DF2": [-2.1, 0.6, 2.5], "r²SCAN+rVV10": [-3.3, -0.4, 1.6], "optB88-vdW": [-2.4, 0.3, 2.3], "RPBE": [-2.3, 0.4, 2.3], "range": [1.2, 1.0, 0.9], "range_without_RPBE": [1.2, 1.0, 0.9]}}}, "in_rev-vdW-DF2": {"apart": {"chain-C6*": "C to 3 Mo (×6)", "CCC*": "C to 3 Mo (×3)"}, "along_the_path": {"before": {"eV_against_the_top_on_the_structures_mesh": -0.77, "parting_C3–C4_Å": 1.4, "bonded": "C to 3 Mo (×6)"}, "top": {"eV_against_the_top_on_the_structures_mesh": 0.0, "parting_C3–C4_Å": 2.03, "bonded": "C to 3 Mo (×6)"}, "after": {"eV_against_the_top_on_the_structures_mesh": -0.14, "parting_C3–C4_Å": 2.48, "bonded": "C to 3 Mo (×6)"}}, "at_the_top": {"bonds_to_the_slab_Å": {"C1–Mo(s)": [2.09, 2.17, 2.2], "C2–Mo(s)": [2.2, 2.35, 2.48], "C3–Mo(s)": [2.1, 2.19, 2.34], "C4–Mo(s)": [2.1, 2.19, 2.34], "C5–Mo(s)": [2.2, 2.35, 2.48], "C6–Mo(s)": [2.09, 2.17, 2.2]}, "own_bonds_Å": {"C1–C2": 1.4, "C2–C3": 1.39, "C4–C5": 1.39, "C5–C6": 1.4}, "bader_charge_e": -3.32, "bader_charges_e": {"C1": -0.69, "C2": -0.43, "C3": -0.54, "C4": -0.54, "C5": -0.43, "C6": -0.69}, "work_function_eV": {"clean": 4.84, "with_it": 5.1}, "d_band_centre_of_the_bonded_atoms_when_clean_eV": -0.21, "largest_move_of_a_slab_atom_Å": 0.25, "wavenumbers_cm-1": "232i 242 265 326 340 369 401 403 444 463 504 506 545 549 1007 1017 1295 1319", "structure_Å": "C1 0.00 0.00 1.41; C2 0.08 -1.38 1.62; C3 1.05 -2.37 1.49; C4 0.54 -4.33 1.49; C5 1.51 -5.32 1.62; C6 1.59 -6.70 1.41; Mo(s) -1.57 -0.70 0.09; Mo(s) 1.42 -0.85 -0.04; Mo(s) 0.39 1.65 0.19; Mo(s) -0.68 -3.24 0.18; Mo(s) 2.27 -3.45 0.18; Mo(s) 0.18 -5.85 -0.04; Mo(s) 3.17 -5.99 0.09; Mo(s) 1.21 -8.35 0.19"}}, "run_times": ["a search for a fragment's poses with the learned potential PET-MAD (70 atoms): 261 s on 16 vCPUs (AMD EPYC).", "a search for a step's saddles with the learned potential PET-MAD (70 atoms): 293 s on 16 vCPUs (Intel Xeon).", "rev-vdW-DF2 search for a saddle and its ends in our DFT code, with the learned potential PET-MAD choosing the steps (70 atoms): 291 s on 16 vCPUs (AMD EPYC).", "rev-vdW-DF2 relaxation of a slab in our DFT code (64 atoms): 29 s on 16 vCPUs (AMD EPYC).", "rev-vdW-DF2 single point on a slab in our DFT code, with a search for lower electronic states, 3 runs (64 to 70 atoms): 19 to 351 s each on 16 vCPUs (AMD EPYC).", "r²SCAN+rVV10 single point on a slab in our DFT code, with a search for lower electronic states, 2 runs (64 to 70 atoms): 123 to 277 s each on 16 vCPUs (AMD EPYC, Intel Xeon).", "optB88-vdW single point on a slab in our DFT code, with a search for lower electronic states, 2 runs (64 to 70 atoms): 37 to 86 s each on 16 vCPUs (AMD EPYC).", "RPBE single point on a slab in our DFT code, with a search for lower electronic states, 2 runs (64 to 70 atoms): 32 to 80 s each on 16 vCPUs (AMD EPYC, Intel Xeon).", "searches for saddles and their ends with a learned potential, and not DFT (70 atoms): 16 s on one shared H100.", "rev-vdW-DF2 force constants of an adsorbate by finite differences in our DFT code (70 atoms): 1,290 s on 16 vCPUs (Intel Xeon)."]}